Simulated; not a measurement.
{"formula": "BaMg4Ge3", "space_group": "P4/mmm", "property": "phonon spectrum", "method": {"name": "harmonic phonons by finite displacements in r²SCAN", "program": "The DFT code for the forces and phonopy 4.13 for the interpolation, with our own scripts for the force constants and sums", "known_error": "In our tests on crystals that r²SCAN makes metals without moments, the entropy at 298 K was typically 2% from the measured one and at worst 13% too low (13 crystals), the highest optical frequency at Γ, without any longitudinal shift, typically 4% and at worst 14% (14), and the zone's boundary wasn't tested."}, "notes": ["The force constants are from frozen waves at 7 distinct wavevectors, on a superlattice that is at least 13 Å across.", "The electrons are smeared by 0.15 eV, which weakens any anomaly that comes from the Fermi surface.", "The sums over the modes are given whether or not the crystal survives to each temperature, and leave out anharmonicity, thermal expansion and the electrons' part.", "The k-points can move a metal's low modes far: in our tests a denser mesh raised one by half in one metal, and made a large imaginary one real in another.", "An instability that the Fermi surface causes between the calculated wavevectors could be missed, as could a weak one to a uniform strain.", "The Debye temperature is that of a Debye spectrum with the same mean frequency, and can lie far from the usual one, which rests on the sound waves.", "The dispersion's lines are in the reciprocal axes of the conventional cell, and run from Γ up to the wave that doubles the primitive cell. A point with * is interpolated, which is least sure for the lowest branches, and can make a real mode imaginary."], "caution": "Some of these results are doubtful; see the notes after them.", "values": {"has_imaginary_modes": false, "highest_frequency_cm-1": 311, "optical_frequencies_at_gamma_cm-1": [80, 80, 88, 92, 92, 107, 107, 150, 189, 190, 190, 193, 215, 215, 243, 248, 257, 257, 260, 260, 306], "frequencies_at_zone_boundary_cm-1": {"Z": [47, 47, 69, 69, 75, 96, 96, 99, 100, 100, 128, 188, 193, 193, 194, 217, 217, 245, 253, 253, 254, 259, 259, 311], "X": [69, 74, 76, 91, 94, 104, 110, 111, 142, 145, 148, 190, 201, 205, 212, 221, 227, 232, 235, 236, 237, 244, 265, 273], "M": [71, 87, 87, 106, 130, 130, 131, 142, 142, 152, 152, 170, 172, 175, 178, 195, 195, 196, 247, 247, 254, 261, 300, 302], "R": [76, 79, 80, 87, 87, 94, 98, 98, 148, 150, 156, 189, 200, 207, 215, 221, 224, 234, 234, 235, 248, 254, 262, 277], "A": [80, 86, 86, 118, 129, 131, 131, 144, 144, 153, 153, 170, 173, 175, 178, 184, 199, 199, 245, 245, 252, 273, 278, 296]}, "dispersion_cm-1": {"(ζ, 0, 0)": {"ζ = 0": [0, 0, 0, 80, 80, 88, 92, 92, 107, 107, 150, 189, 190, 190, 193, 215, 215, 243, 248, 257, 257, 260, 260, 306], "ζ = 1/8*": [28, 29, 46, 81, 84, 93, 94, 95, 109, 115, 147, 188, 192, 192, 194, 218, 219, 242, 243, 255, 255, 258, 259, 300], "ζ = 1/4*": [52, 53, 80, 80, 86, 96, 105, 110, 112, 131, 142, 189, 191, 198, 203, 222, 225, 229, 248, 249, 251, 252, 254, 287], "ζ = 3/8*": [67, 68, 76, 90, 95, 96, 107, 119, 129, 143, 145, 191, 193, 206, 213, 216, 223, 232, 239, 243, 244, 246, 259, 277], "ζ = 1/2": [69, 74, 76, 91, 94, 104, 110, 111, 142, 145, 148, 190, 201, 205, 212, 221, 227, 232, 235, 236, 237, 244, 265, 273]}, "(ζ, ζ, 0)": {"ζ = 0": [0, 0, 0, 80, 80, 88, 92, 92, 107, 107, 150, 189, 190, 190, 193, 215, 215, 243, 248, 257, 257, 260, 260, 306], "ζ = 1/8*": [38, 42, 61, 84, 90, 95, 97, 98, 115, 117, 145, 187, 189, 191, 203, 211, 232, 237, 242, 247, 250, 259, 263, 294], "ζ = 1/4*": [65, 71, 88, 92, 105, 110, 116, 122, 130, 132, 140, 182, 188, 192, 199, 214, 223, 224, 228, 242, 257, 265, 266, 283], "ζ = 3/8*": [71, 84, 89, 105, 121, 124, 130, 133, 142, 143, 145, 177, 183, 184, 194, 195, 199, 199, 245, 248, 248, 262, 292, 294], "ζ = 1/2": [71, 87, 87, 106, 130, 130, 131, 142, 142, 152, 152, 170, 172, 175, 178, 195, 195, 196, 247, 247, 254, 261, 300, 302]}, "(0, 0, ζ)": {"ζ = 0": [0, 0, 0, 80, 80, 88, 92, 92, 107, 107, 150, 189, 190, 190, 193, 215, 215, 243, 248, 257, 257, 260, 260, 306], "ζ = 1/8*": [15, 15, 24, 79, 79, 90, 92, 92, 106, 106, 147, 189, 191, 191, 193, 215, 215, 243, 249, 256, 256, 260, 260, 307], "ζ = 1/4*": [30, 30, 47, 76, 76, 94, 94, 96, 104, 104, 140, 188, 191, 191, 193, 216, 216, 244, 252, 255, 255, 259, 259, 308], "ζ = 3/8*": [42, 42, 66, 71, 71, 95, 95, 99, 102, 102, 131, 188, 192, 192, 193, 216, 216, 245, 253, 254, 254, 259, 259, 310], "ζ = 1/2": [47, 47, 69, 69, 75, 96, 96, 99, 100, 100, 128, 188, 193, 193, 194, 217, 217, 245, 253, 253, 254, 259, 259, 311]}}, "density_of_states": {"bin_width_cm-1": 20, "percent_of_modes": [0, 0, 2, 7, 10, 12, 7, 7, 1, 14, 9, 7, 14, 6, 4, 0]}, "mean_frequency_cm-1": 172, "mean_frequency_by_element_cm-1": {"Ba": 85, "Mg": 217, "Ge": 142}, "debye_temperature_of_the_mean_frequency_K": 330, "widest_gap_cm-1": 13, "branch_groups": [{"branches": 11, "range_cm-1": [0, 156], "kinetic_energy_percent": {"Ge": 61, "Ba": 26, "Mg": 12}}, {"branches": 13, "range_cm-1": [169, 311], "kinetic_energy_percent": {"Mg": 82, "Ge": 17}}], "zero_point_energy_meV_per_atom": 32.0, "vibrational_free_energy_meV_per_atom": {"50 K": 32, "100 K": 28, "200 K": 10, "298 K": -19, "600 K": -151, "1000 K": -385}, "vibrational_entropy_J_per_K_mol_atoms": {"50 K": 3.0, "100 K": 10.6, "200 K": 23.7, "298 K": 32.7, "600 K": 49.6, "1000 K": 62.2}, "isochoric_heat_capacity_J_per_K_mol_atoms": {"50 K": 6.7, "100 K": 15.4, "200 K": 21.7, "298 K": 23.4, "600 K": 24.5, "1000 K": 24.8}, "isochoric_specific_heat_at_298_K_J_per_g_K": 0.413, "mean_on_site_force_constant_N_per_m": {"Ba": 65, "Mg": 71, "Ge": 97}, "rms_displacement_along_one_axis_at_298_K_Å": {"Ba": 0.096, "Mg": 0.1, "Ge": 0.088}, "rms_displacement_along_one_axis_at_0_K_Å": {"Ba": 0.04, "Mg": 0.06, "Ge": 0.043}, "rms_displacement_by_axis_at_298_K_Å": {"Ba": {"c": 0.103, "perpendicular to c": 0.093}, "Mg": {"c": 0.098, "perpendicular to c": 0.101}, "Ge": {"c": 0.085, "perpendicular to c": 0.09}}}, "structure": {"cell": {"a": 4.63, "c": 8.735}, "sites": [["Ba", "1a", 0, 0, 0], ["Mg", "4i", 0, 0.5, 0.3192], ["Ge", "1b", 0, 0, 0.5], ["Ge", "2h", 0.5, 0.5, 0.1482]], "relaxed_in": "r²SCAN", "starting_structure": "a measured one from the Crystallography Open Database"}, "ground_state": {"method": "r²SCAN", "program": "dft", "energy_above_hull_meV_per_atom": 0, "magnetic_order": "none"}, "notes_on_the_results": {"notes": ["The zone's boundary is listed only where a wave doubles the cell. The softest mode there has 49% of its kinetic energy on Ba, 37% on Ge and 14% on Mg, and moves the atoms mostly perpendicular to c. Ba moves furthest.", "It's calculated as a metal, without LO–TO splitting, so if the real crystal has a gap, the top of each band of modes may be too low."]}, "run_times": {"this_property": ["r²SCAN single point (8 atoms, 512 k-points): 15 s on 4 vCPUs (AMD EPYC).", "r²SCAN single point, 32 runs: from 13 s (8 atoms, 512 k-points) to 94 s (32 atoms, 128 k-points) on 16 vCPUs (AMD EPYC), summing to 23 min.", "phonopy, phonon spectrum and thermal properties from given force constants (8 atoms): 2 s on 4 vCPUs (AMD EPYC).", "phonopy, phonon density of states from given force constants (8 atoms): 2 s on 4 vCPUs (AMD EPYC).", "phonopy, phonon dispersion from given force constants (8 atoms): 1 s on 4 vCPUs (AMD EPYC).", "Together these used 6.1 vCPU-hours."]}}